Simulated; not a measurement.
{"formula": "EuPtIn4", "space_group": "Cmcm", "property": "magnetic moments under pressure", "method": {"name": "r²SCAN, from cells of slightly less and more volume with the shape and atoms relaxed, at 0 K", "program": "dft", "known_error": "In our tests of r²SCAN on three strongly magnetic metals, the net moment's fall with pressure was within 12% of the measured one in two of them, but three times too small in YFe₂, and in 29 crystals whose d ln m/d ln V was 1 or more, another meta-GGA found no magnetic order in half, and typically differed by a factor of two in the rest."}, "notes": ["The values leave out spin–orbit coupling.", "The remaining notes are on the crystal's structure and ground state.", "r²SCAN puts Eu's filled 4f levels too high, which narrows the gap of a compound of divalent Eu or closes it, and its volume can be 5% too small.", "r²SCAN can choose the wrong magnetic order in a metal."], "values": {"log_moment_slope_with_log_volume": 0.02, "hydrostatic_bulk_modulus_GPa": 66.1}, "structure": {"cell": {"a": 4.554, "b": 17, "c": 7.415}, "sites": [["Eu", "4c", 0, 0.3752, 0.25], ["Pt", "4c", 0, 0.7236, 0.25], ["In", "4a", 0, 0, 0], ["In", "4c", 0, 0.5661, 0.25], ["In", "8f", 0, 0.1835, 0.0475]], "relaxed_in": "r²SCAN", "starting_structure": "a calculated one from the Open Quantum Materials Database"}, "ground_state": {"method": "r²SCAN", "program": "dft", "energy_above_hull_meV_per_atom": 0, "magnetic_order": "antiferromagnetic"}, "notes_on_the_results": {"notes": ["With 2% less and more volume (steps of 0.02 in ln V), and the shape and atoms relaxed, in the same magnetic order, the pressure changes by +1.39 and −1.25 GPa, which is a bulk modulus of 66.1 GPa. Each 1% of volume changes a by 0.25%, b by 0.31% and c by 0.44%.", "The integral of the spin density's size, which is 1.20 μB per atom, changes by −0.04% when squeezed and by +0.04% when stretched, so d ln m/d ln V is 0.02.", "The remaining notes are on the crystal's structure and ground state.", "Spin–orbit coupling takes the ground state's density of states at the Fermi level from 0.39 to 0.47 per eV per atom."]}, "run_times": {"this_property": ["r²SCAN relaxation in a fixed cell, 11 runs (24 atoms, 180 k-points, spin-polarised): from 2.4 min (2 steps) to 5.7 min (4 steps) on 16 vCPUs (AMD EPYC), summing to 38 min."]}}